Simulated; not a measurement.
{"formula": "CaY(BO3)2", "space_group": "R-3", "property": "band gap", "method": {"name": "HSE06, without phonons or spin–orbit coupling", "program": "dft", "known_error": "In our tests HSE06 and r²SCAN disagreed on which magnets are half-metals, as on Co₂MnSi and Co₂FeSi, and we have no test of one spin's gap against measurement."}, "notes": ["HSE06 exaggerates a metal's splitting of the spins, and can make a half-metal of one that really has no such gap, or no moments.", "The calculation keeps the crystal's symmetry, so it could miss a gap that needs orbitals or charges to order, or atoms to pair.", "The remaining notes are on the crystal's structure and ground state.", "r²SCAN can give a metal moments that are too large, or that the real one lacks, and can choose the wrong order."], "caution": "The crystal's structure or ground state is in some doubt; see the notes after the results.", "values": {"band_gap_eV": 0.0, "gap_of_one_spin_eV": 7.68, "sizes_of_the_largest_moments_within_atomic_spheres_μB": {"O": 0.12}}, "structure": {"cell": {"a": 5.01, "c": 16.971}, "sites": [["Ca", "3a", 0, 0, 0], ["Y", "3b", 0, 0, 0.5], ["B", "6c", 0, 0, 0.2479], ["O", "18f", 0.0088, 0.2773, 0.2476]], "relaxed_in": "r²SCAN", "starting_structure": "a calculated one from the Alexandria database"}, "ground_state": {"method": "r²SCAN", "program": "dft", "energy_above_hull_meV_per_atom": 128, "band_gap_eV": 0.0, "magnetic_order": "ferromagnetic", "kind_of_order_is_decided_in_this_method": false}, "notes_on_the_results": {"notes": ["It is a half-metal in HSE06: the majority spin has a gap of 7.68 eV, with the Fermi level about 1.1 eV above the gap's lower edge.", "In r²SCAN it is a half-metal too.", "The remaining notes are on the crystal's structure and ground state.", "The magnetic order is undecided, since a rougher run with opposed spins, which are slight within the atomic spheres, ended near or below parallel spins and wasn't followed up.", "The crystal's carriers and moments are those of holes in its anions' p bands. A functional without exact exchange spreads such holes too far, and so can a hybrid on the same symmetric structure. A real crystal would probably trap them, on single anions or in bonds between two, and not be a magnetic metal."]}, "run_times": {"this_property": ["HSE06 single point with band energies (10 atoms, 196 k-points, bands at 8 k-points, spin-polarised): 34 s on 16 vCPUs (AMD EPYC)."]}}